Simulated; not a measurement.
{"formula": "YFePdGe2", "space_group": "I-4m2", "property": "orbital make-up of the electronic states", "method": {"name": "r²SCAN, with Löwdin's projections of the states", "program": "our DFT code", "known_error": "In our tests on 61 crystals, our DFT code and VASP agreed within 0.05 eV on a centre and 1 point on a share nine times in ten, but another choice of orbitals often changes a share by 10 to 60% of itself, and typically moves a centre by 0.1 eV, or by 0.3 for an early metal's d and 0.7 for a metal's p."}, "notes": ["Our DFT code projects the states on free atoms' orbitals, made orthogonal by Löwdin's method, and our own script averages over energy, so counts and shares are approximate.", "A shell's centre is the mean energy of the middle 80% of its filled states, over all its element's atoms, and its marks are the means around their 10% and 90% points. Its count includes its share of the bonds, so a formally empty shell has one too.", "Energies are from the Fermi level, and states are counted down to −12 eV, or −17 for Y 4d, Ge 4s and Ge 4p. A shell may have gaps between its marks, so its centre is a mean and needn't be a level. Weight in a distant band can pull a mark far out, and the centre too.", "Densities of states are of both spins, and are converged to about 5%, except beside narrow peaks and in dips. Those at the Fermi level are averaged over about 0.1 eV, so beside a steep edge they take in its tail.", "The rest of the states lies in shells that aren't named, such as most elements' outer s, or in no orbital, as between the atoms. Most metals' empty p shells aren't projected on, so their neighbours' counts and shares take in part of that weight.", "The d shell of Y is wide enough to take in part of the neighbours' states, so its weight in the filled states and at the Fermi level can be too high.", "The remaining notes are on the crystal's structure and ground state.", "r²SCAN puts the magnetic metals Cr, Fe and Co too low in energy beside many of their compounds, so one that has been made can seem unstable, most of all where that element is among its competing phases.", "r²SCAN can give a metal moments that are too large, or that the real one lacks, and can choose the wrong order."], "caution": "The crystal's structure or ground state is in some doubt; see the notes after the results.", "values": {"filled_shells": {"Y 4d": {"electrons_per_atom": 2.1, "centre_eV": -2.66, "lower_mark_eV": -8.1, "upper_mark_eV": -0.4}, "Fe 3d": {"electrons_per_atom": 6.7, "centre_eV": -2.79, "lower_mark_eV": -4.5, "upper_mark_eV": -0.6}, "Pd 4d": {"electrons_per_atom": 9.3, "centre_eV": -3.85, "lower_mark_eV": -5.4, "upper_mark_eV": -1.8}, "Ge 4s": {"electrons_per_atom": 1.4, "centre_eV": -9.44, "lower_mark_eV": -11.1, "upper_mark_eV": -4.3}, "Ge 4p": {"electrons_per_atom": 3.1, "centre_eV": -3.54, "lower_mark_eV": -6.5, "upper_mark_eV": -1.0}}, "states_at_the_fermi_level_per_eV_per_atom": 0.39, "mean_states_per_eV_per_atom_in_ranges_from_the_fermi_level": {"−1.5 to 0 eV": 0.6, "−0.3 to 0 eV": 0.46, "0 to 0.3 eV": 0.39, "0 to 1.5 eV": 0.53}, "shares_at_the_fermi_level_percent": {"Fe 3d": 46, "Y 4d": 27, "Ge 4p": 14, "Pd 4d": 7, "Ge 4s": 1, "the rest": 6}, "states_at_the_fermi_level_per_eV_per_atom_of_its_element": {"Y 4d": 0.53, "Fe 3d": 0.89, "Pd 4d": 0.13, "Ge 4s": 0.008, "Ge 4p": 0.13}}, "structure": {"cell": {"a": 4.116, "c": 10.39}, "sites": [["Y", "2a", 0, 0, 0], ["Fe", "2c", 0, 0.5, 0.25], ["Pd", "2d", 0, 0.5, 0.75], ["Ge", "4e", 0, 0, 0.3814]], "relaxed_in": "r²SCAN", "starting_structure": "a calculated one from the Open Quantum Materials Database"}, "ground_state": {"method": "r²SCAN", "program": "our DFT code", "energy_above_hull_meV_per_atom": 36, "magnetic_order": "antiferromagnetic"}, "notes_on_the_results": {"notes": ["Within 1.5 eV of the Fermi level the density of states, per eV and atom and averaged over about 0.1 eV, is highest (0.85) at +0.40 eV. It stays above half of that from +0.23 to +0.58 eV. Within 1.5 eV of the Fermi level it is lowest (0.35) at +0.10 eV.", "The remaining notes are on the crystal's structure and ground state.", "In its magnetic order, a distortion strains the crystal by up to 0.4%, which is averaged out in the structure that is given."]}, "run_times": {"this_property": ["Our DFT code, r²SCAN single point with density of states (10 atoms, 294 k-points, 1,859-point k-mesh for the density of states, spin-polarised): 2.2 min on 16 vCPUs (AMD EPYC)."]}}